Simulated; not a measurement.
{"formula": "MnCoGa2", "space_group": "P4/mmm", "property": "surface energy and work function", "of": {"face": "(1 0 0)", "terminations": ["Co (out of MnCo), with 2 Ga at 1.40 Å beneath it as cut", "Mn (out of MnCo), with 2 Ga at 1.40 Å beneath it as cut"]}, "method": {"name": "r²SCAN on a slab", "program": "dft", "known_error": "In our r²SCAN tests on four faces of Fe and Ni, work functions were 0.25 to 1.0 eV too low, and Fe's mean surface energy matched measurement; other magnets' are untested."}, "notes": ["The slab was started in the crystal's magnetic order, and no other was tried at the face.", "The surface stress is rough: in our test on one face of a metal, it went from 0.8 to 1.9 N/m with the mesh and the thickness.", "The moments are sizes, for each element's outermost atoms, however deep those lie. Each is within a sphere whose radius is about 0.4 of its atom's shortest bond, so a change in that bond at the face changes the value by that alone.", "The cut shares one plane's atoms unevenly between the two sides, and a face that ends in a whole plane can have very different values.", "The slab's two sides differ, so its energy and stress are their means, and any pair of numbers is in the order of the terminations.", "The slab is bare and stoichiometric. A learned potential (PET-OMat) chose its cut and starting positions, from which r²SCAN relaxed it, with its middle held. A reconstruction may have been missed, and no other thickness was tried.", "The remaining notes are on the crystal's structure and ground state.", "r²SCAN puts the magnetic metals Cr, Fe and Co too low in energy beside many of their compounds, so one that has been made can seem unstable, most of all where that element is among its competing phases.", "r²SCAN can give a metal moments that are too large, or that the real one lacks, and can choose the wrong order."], "values": {"mean_surface_energy_J_per_m2": 1.71, "work_function_eV": [4.23, 4.09], "mean_tensile_surface_stress_averaged_over_directions_N_per_m": 0.8, "outer_atoms_move_out_from_slab_middle_A": [{"Co": -0.49}, {"Mn": -0.13}], "moment_within_spheres_of_topmost_atoms_μB": [{"Co": 1.72, "Mn": 3.3}, {"Co": 0.94, "Mn": 3.87}], "their_moment_within_spheres_in_the_crystal_μB": [{"Co": 0.7, "Mn": 3.32}, {"Co": 0.7, "Mn": 3.32}]}, "structure": {"cell": {"a": 2.808, "c": 6.494}, "sites": [["Mn", "1a", 0, 0, 0], ["Co", "1b", 0, 0, 0.5], ["Ga", "2h", 0.5, 0.5, 0.2746]], "relaxed_in": "r²SCAN", "starting_structure": "a calculated one from the Alexandria database", "slab": {"atoms": 16, "thickness_A": 11.2, "surface_cell": {"a": 2.81, "b": 6.49, "gamma": 90.0}}}, "ground_state": {"method": "r²SCAN", "program": "dft", "energy_above_hull_meV_per_atom": 49, "magnetic_order": "ferrimagnetic"}, "notes_on_the_results": {"notes": ["The cut breaks 21.9 Co–Ga (2.47 Å), 21.9 Mn–Ga (2.67 Å), 11.0 Ga–Ga (2.81 Å), 5.5 Co–Co (2.81 Å) and 5.5 Mn–Mn (2.81 Å) bonds per nm², for the two new faces together.", "Another cut of this face gives 1.83 J/m², as the mean of its two sides.", "Another cut of this face gives 1.76 J/m²."]}, "run_times": {"this_property": ["The learned potential PET-OMat, first guess at the structure, which DFT may not use (4 atoms): 10 s on 4 vCPUs (AMD EPYC).", "The learned potential PET-OMat, screening and relaxations of candidate slabs, 3 runs (at most 96 atoms): from 19 s (1 face) to 88 s (14 faces) on 16 vCPUs (Intel Xeon), summing to 2.3 min.", "r²SCAN relaxation in a fixed cell, 6 runs (spin-polarised, cell with vacuum): from 19 s (8 atoms, 169 k-points, 4 steps) to 69 s (20 atoms, 65 k-points, 7 steps) on 16 vCPUs (AMD EPYC), summing to 4.5 min.", "r²SCAN single point, 6 runs (spin-polarised): from 23 s (8 atoms, 2,000 k-points) to 60 s (16 atoms, 180 k-points, cell with vacuum) on 16 vCPUs (AMD EPYC), summing to 4.8 min.", "r²SCAN single point, 4 runs (spin-polarised): from 35 s (4 atoms, 4,000 k-points) to 89 s (4 atoms, 4,340 k-points) on 4 vCPUs (AMD EPYC), summing to 3.9 min.", "Together these used 3.3 vCPU-hours.", "These runs were for 6 cuts of its faces together."]}}